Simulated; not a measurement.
{"formula": "RbTlSe5", "space_group": "Cm", "property": "effective masses", "method": {"name": "r²SCAN+rVV10 without spin–orbit coupling or phonons, as the bare bands' conductivity masses, averaged over each edge's carriers at 300 K", "program": "The DFT code and BoltzTraP2 26.3.1", "known_error": "In our tests against HSE06 with spin–orbit coupling, r²SCAN's mean masses were 8% off for the electrons of 12 semiconductors and 13% off for the holes of nine, which were mostly too light."}, "notes": ["A carrier's mass is the harmonic mean over directions.", "The distance to the next band is the least at one k-point, among the states within 0.1 eV of the edge.", "Spin–orbit coupling on its heavy atoms can change the masses markedly.", "Coordinates of k are in the reciprocal axes of the conventional cell.", "The remaining notes are on the crystal's structure and ground state.", "Without spin–orbit coupling, a narrow gap in r²SCAN+rVV10 of a compound of Sb, Te, Hg or Tl can be too wide as well as too narrow."], "structure": {"cell": {"a": 10.733, "b": 8.403, "c": 5.012, "beta": 116.44}, "sites": [["Rb", "2a", 0, 0, 0], ["Tl", "2a", 0.3706, 0, 0.7191], ["Se", "2a", 0.6782, 0, 0.3397], ["Se", "4b", 0.0863, 0.2748, 0.595], ["Se", "4b", 0.261, 0.2682, 0.0929]], "relaxed_in": "r²SCAN+rVV10", "starting_structure": "a calculated one from the Open Quantum Materials Database"}, "values": {"electron_mass_mₑ": 0.35, "electron_masses_by_direction_mₑ": {"at 11° from the normal to the bc plane": 0.19, "at 11° from c": 0.57, "along b": 0.67}, "electron_density_of_states_mass_mₑ": 0.66, "effective_density_of_conduction_states_at_300_K_per_cm3": 1.3e+19, "conduction_bottom_at": "near k = (0, 0.49, 0.5)", "distance_to_the_next_conduction_band_eV": 0.86, "hole_mass_mₑ": 0.57, "hole_masses_by_direction_mₑ": {"along b": 0.38, "at 12° from the normal to the ab plane": 0.51, "at 12° from a": 1.5}, "hole_density_of_states_mass_mₑ": 0.66, "effective_density_of_valence_states_at_300_K_per_cm3": 1.3e+19, "valence_top_at": "Γ", "distance_to_the_next_valence_band_eV": 0.64}, "ground_state": {"method": "r²SCAN+rVV10", "program": "dft", "energy_above_hull_meV_per_atom": 17, "magnetic_order": "none"}, "run_times": {"this_property": ["r²SCAN+rVV10 single point with band energies, 5 runs (7 atoms, 120 k-points): from 13 s (bands at 78 k-points) to 34 s (bands at 268 k-points) on 16 vCPUs (Intel Xeon), summing to 1.9 min.", "BoltzTraP2, band interpolation and Boltzmann transport (7 atoms, 3 bands, 607 irreducible k-points): 5 s on 4 vCPUs (AMD EPYC).", "Together these used 31 vCPU-minutes."]}}